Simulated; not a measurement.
{"formula": "La2CrO6", "space_group": "C2/c", "property": "quasiparticle band gap", "method": {"name": "G₀W₀ from r²SCAN with the DFT code's correction for the incomplete basis and the self-energy's off-diagonal terms, without phonons or spin–orbit coupling, but for the values that name the coupling", "program": "The DFT code, with the basis correction and the off-diagonal terms from", "known_error": "In our tests on 28 compounds of Ti, V or Cr, G₀W₀ from r²SCAN with the basis correction and the self-energy's diagonal alone missed 9 measured band gaps by 0.3 eV on average (by 6% in the median) and by 0.9 at worst, and was too wide in 7 and too narrow in 2. It lay from 0.27 eV below to 2.61 eV above the 19 measured optical gaps, which excitons can lower, and differed from them by 32% in the median. Spin–orbit coupling was included in 24 of those tests."}, "notes": ["For the gap with spin–orbit coupling, each band edge is moved as the coupling moves it in r²SCAN.", "Excitons absorb light below this gap: by some tens of meV in a covalent semiconductor, by up to several tenths of an eV in an oxide, and by 1 to 4 eV where molecular ions or separate groups, such as NO₂⁻ or VO₄³⁻, hold them.", "Coordinates of k are in the reciprocal axes of the conventional cell."], "structure": {"cell": {"a": 14.443, "b": 4.403, "c": 8.447, "beta": 107.29}, "sites": [["La", "8f", 0.1697, 0.0077, 0.0847], ["Cr", "4e", 0, 0.4581, 0.25], ["O", "8f", 0.0013, 0.2368, 0.4074], ["O", "8f", 0.0978, 0.3329, 0.7976], ["O", "8f", 0.2437, 0.4791, 0.622]], "relaxed_in": "r²SCAN", "starting_structure": "a measured one from the Crystallography Open Database"}, "values": {"band_gap_eV": 3.7, "gap_type": "direct, or nearly so", "valence_top_at": "zone-boundary point k = (1, 0, 0)", "conduction_bottom_at": "zone-boundary point k = (1, 0, 0)", "least_direct_gap_eV": 3.7, "numerical_error_eV": 0.25, "quasiparticle_weight_at_valence_top": 0.75, "quasiparticle_weight_at_conduction_bottom": 0.73, "gap_between_the_same_states_in_r²SCAN_eV": 2.26, "gap_between_the_same_states_with_bare_exchange_eV": 13.4, "band_gap_with_spin_orbit_eV": 3.69, "least_direct_gap_with_spin_orbit_eV": 3.69}, "measured": ["Measured: band gap 2.39 eV (powder, diffuse reflectance absorption edge)."], "ground_state": {"method": "r²SCAN", "program": "dft", "energy_above_hull_meV_per_atom": 0, "band_gap_eV": 2.26, "magnetic_order": "none"}, "notes_on_the_results": {"notes": ["Other k-points, in another valley or along a flat band, lie so near an edge in energy that whether the gap is direct is too close to tell. Taken at face value, the valence band is about as high at a point near k = (0.54, 0.26, −0.32) as at the zone-boundary point k = (1, 0, 0), and the conduction band is 0.03 eV higher at Γ than at the zone-boundary point k = (1, 0, 0).", "On 32 k-points, with the screening and the empty bands cut off at 100 eV, G₀W₀'s gap is an unconverged 4.07 eV between the two states that form the edges with the basis correction, but before the bands mix. Extrapolating the mesh, from 12 and 32 points, changes that by 0.00 eV. The DFT code's own correction for the incomplete basis, taken from two further runs on that finer mesh, one without it and one with it and with the program's own choice of bands and screening cutoff, changes it by −0.39 eV. The self-energy's off-diagonal terms, which let the bands mix, are from one more run on that mesh, with more bands, and change the gap by +0.01 eV. The numerical error is about ±0.25 eV, mostly from the basis. The basis's share of that error isn't measured for this crystal, but is taken as 40% of the correction, and at least 0.25 eV. That of the mixing is taken as 1% of the gap.", "r²SCAN can mix the empty f levels of La with the d levels, which the off-diagonal terms can undo.", "The weights Z, the gaps between the same states and any remark on the bands' order are for the states before they mix.", "The compact d and f levels of Cr and La converge very slowly with the basis in GW, so where they form a band edge, the gap rests on the DFT code's correction for that basis, and may be off by a few tenths of an eV. Its accuracy isn't established for Cr, where the error may be larger.", "Spin–orbit coupling changes r²SCAN's gap by under 0.02 eV.", "The quasiparticle equation is linearised, but for the off-diagonal terms' effect, which is the difference between its roots with and without them. The weights Z are from the runs without the basis correction.", "The DFT code gives the quasiparticle levels and their correction for the basis, and our own scripts extrapolate them in k-points and interpolate them onto a denser mesh of k-points."]}, "run_times": {"this_property": ["G₀W₀@r²SCAN quasiparticle energies with their ground state (18 atoms, 12 k-points, 654 bands, 100 eV screening cutoff): 47 s on 4 vCPUs (AMD EPYC).", "G₀W₀@r²SCAN quasiparticle energies with their ground state (18 atoms, 32 k-points, 654 bands, 100 eV screening cutoff): 56 s on 16 vCPUs (AMD EPYC).", "r²SCAN single point with band energies, 2 runs (18 atoms, 36 k-points): 7 s (bands at 11 k-points) and 9 s (bands at 2 k-points) on 4 vCPUs (AMD EPYC).", "G₀W₀@r²SCAN quasiparticle energies without the basis correction, with their ground state (18 atoms, 32 k-points, 654 bands, 100 eV screening cutoff): 17 min on 4 vCPUs (Intel Xeon).", "G₀W₀@r²SCAN quasiparticle energies with the basis correction, with their ground state (18 atoms, 32 k-points, 473 bands, 101 eV screening cutoff): 15 min on 4 vCPUs (Intel Xeon).", "G₀W₀@r²SCAN quasiparticle energies with the basis correction and off-diagonal terms, with their ground state (18 atoms, 32 k-points, 589 bands, 101 eV screening cutoff): 33 min on 4 vCPUs (Intel Xeon).", "r²SCAN+SOC single point with band energies (18 atoms, 36 k-points, with a search for the band edges over many further k-points): 24 s on 16 vCPUs (AMD EPYC).", "Together these used 4.8 vCPU-hours."]}}